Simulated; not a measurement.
{"formula": "LiSiON", "space_group": "Pca2_1", "property": "infrared spectrum", "method": {"name": "r²SCAN, from the harmonic vibrations at Γ and the Born charges", "program": "dft", "known_error": "In our tests of r²SCAN on 200 measured infrared and Raman lines of 41 crystals, half of the frequencies were within 1.6% and nine in ten within 7%, soft ones worst, but no intensity was compared with a measurement."}, "notes": ["By symmetry, the optical modes are 12A2, seen in Raman spectra alone; and 11A1 + 11B1 + 11B2, seen in both Raman and infrared spectra.", "Only a few kinds of bond are examined in naming a mode's motion, so it may also stretch others.", "The lines are at their harmonic, transverse frequencies. Stability away from Γ wasn't calculated. Intensities are areas, averaged over directions and for a mole of the formula as it's written. A relative one has the largest as 100, and is null where symmetry forbids the line. Brackets give the direction of the field that is absorbed. Only the main shares of the kinetic energy are given.", "The remaining notes are on the crystal's structure and ground state.", "The gap in r²SCAN is typically 20 to 30% too narrow, by our tests."], "caution": "Some of these results are doubtful; see the notes after them.", "structure": {"cell": {"a": 5.186, "b": 6.348, "c": 4.747}, "sites": [["Li", "4a", 0.0979, 0.1132, 0], ["Si", "4a", 0.0809, 0.6207, 0.0132], ["O", "4a", 0.0397, 0.1555, 0.5942], ["N", "4a", 0.1088, 0.5855, 0.6493]], "relaxed_in": "r²SCAN", "starting_structure": "a calculated one from the Materials Project"}, "values": {"infrared_active_lines": 33, "strongest_line_cm-1": 834, "its_intensity_km_per_mol": 801, "total_intensity_km_per_mol": 3273, "highest_polar_longitudinal_frequency_cm-1": 1110, "lines": [{"frequency_cm-1": 206, "symmetry": "B1 (∥ a)", "relative_intensity": 0, "raman_active": true, "kinetic_energy": "O 44%, N 24%, Si 21%"}, {"frequency_cm-1": 230, "symmetry": "A1 (∥ c)", "relative_intensity": 3, "raman_active": true, "kinetic_energy": "O 44%, Li 32%, Si 18%"}, {"frequency_cm-1": 242, "symmetry": "A2", "relative_intensity": null, "raman_active": true, "kinetic_energy": "O 51%, Si 24%, N 16%"}, {"frequency_cm-1": 250, "symmetry": "A1 (∥ c)", "relative_intensity": 1, "raman_active": true, "kinetic_energy": "Li 41%, N 20%, O 20%"}, {"frequency_cm-1": 276, "symmetry": "A2", "relative_intensity": null, "raman_active": true, "kinetic_energy": "O 53%, Li 39%"}, {"frequency_cm-1": 279, "symmetry": "B2 (∥ b)", "relative_intensity": 0, "raman_active": true, "kinetic_energy": "O 51%, Li 35%"}, {"frequency_cm-1": 298, "symmetry": "B1 (∥ a)", "relative_intensity": 2, "raman_active": true, "kinetic_energy": "Li 66%, Si 21%"}, {"frequency_cm-1": 317, "symmetry": "A2", "relative_intensity": null, "raman_active": true, "kinetic_energy": "Li 42%, O 34%, Si 22%"}, {"frequency_cm-1": 324, "symmetry": "A1 (∥ c)", "relative_intensity": 9, "raman_active": true, "kinetic_energy": "O 46%, Li 35%, N 16%"}, {"frequency_cm-1": 337, "symmetry": "B2 (∥ b)", "relative_intensity": 5, "raman_active": true, "kinetic_energy": "Li 63%, O 31%"}, {"frequency_cm-1": 354, "symmetry": "A2", "relative_intensity": null, "raman_active": true, "kinetic_energy": "Li 38%, O 33%, Si 18%"}, {"frequency_cm-1": 360, "symmetry": "B1 (∥ a)", "relative_intensity": 3, "raman_active": true, "kinetic_energy": "O 81%"}, {"frequency_cm-1": 365, "symmetry": "B2 (∥ b)", "relative_intensity": 0, "raman_active": true, "kinetic_energy": "O 75%"}, {"frequency_cm-1": 384, "symmetry": "A1 (∥ c)", "relative_intensity": 0, "raman_active": true, "kinetic_energy": "Li 39%, Si 31%, N 23%"}, {"frequency_cm-1": 398, "symmetry": "B1 (∥ a)", "relative_intensity": 9, "raman_active": true, "kinetic_energy": "Li 35%, O 30%, Si 27%"}, {"frequency_cm-1": 404, "symmetry": "A1 (∥ c)", "relative_intensity": 11, "raman_active": true, "kinetic_energy": "Si 38%, O 36%, Li 25%"}, {"frequency_cm-1": 423, "symmetry": "A2", "relative_intensity": null, "raman_active": true, "kinetic_energy": "Li 40%, N 38%, Si 16%"}, {"frequency_cm-1": 426, "symmetry": "B2 (∥ b)", "relative_intensity": 13, "raman_active": true, "kinetic_energy": "Li 42%, N 24%, O 18%"}, {"frequency_cm-1": 429, "symmetry": "A1 (∥ c)", "relative_intensity": 12, "raman_active": true, "kinetic_energy": "Li 31%, O 31%, Si 22%"}, {"frequency_cm-1": 457, "symmetry": "B2 (∥ b)", "relative_intensity": 2, "raman_active": true, "kinetic_energy": "Li 65%, Si 27%"}, {"frequency_cm-1": 461, "symmetry": "B1 (∥ a)", "relative_intensity": 7, "raman_active": true, "kinetic_energy": "Li 66%, N 20%"}, {"frequency_cm-1": 462, "symmetry": "A2", "relative_intensity": null, "raman_active": true, "kinetic_energy": "Li 51%, O 30%"}, {"frequency_cm-1": 471, "symmetry": "A2", "relative_intensity": null, "raman_active": true, "kinetic_energy": "Si 67%, O 15%"}, {"frequency_cm-1": 478, "symmetry": "B1 (∥ a)", "relative_intensity": 17, "raman_active": true, "kinetic_energy": "Li 67%, O 24%"}, {"frequency_cm-1": 481, "symmetry": "B2 (∥ b)", "relative_intensity": 11, "raman_active": true, "kinetic_energy": "Li 40%, Si 38%"}, {"frequency_cm-1": 513, "symmetry": "A1 (∥ c)", "relative_intensity": 2, "raman_active": true, "kinetic_energy": "Li 82%"}, {"frequency_cm-1": 518, "symmetry": "A1 (∥ c)", "relative_intensity": 11, "raman_active": true, "kinetic_energy": "Si 42%, N 37%, O 17%"}, {"frequency_cm-1": 537, "symmetry": "A2", "relative_intensity": null, "raman_active": true, "kinetic_energy": "Li 70%"}, {"frequency_cm-1": 563, "symmetry": "B1 (∥ a)", "relative_intensity": 7, "raman_active": true, "kinetic_energy": "N 40%, Li 28%, Si 16%"}, {"frequency_cm-1": 624, "symmetry": "B2 (∥ b)", "relative_intensity": 6, "raman_active": true, "kinetic_energy": "N 32%, Li 29%, Si 22%"}, {"frequency_cm-1": 631, "symmetry": "A2", "relative_intensity": null, "raman_active": true, "kinetic_energy": "Si 65%, N 29%"}, {"frequency_cm-1": 632, "symmetry": "B2 (∥ b)", "relative_intensity": 6, "raman_active": true, "kinetic_energy": "Si 60%, N 33%"}, {"frequency_cm-1": 688, "symmetry": "B1 (∥ a)", "relative_intensity": 0, "raman_active": true, "kinetic_energy": "Si 90%"}, {"frequency_cm-1": 834, "symmetry": "A1 (∥ c)", "relative_intensity": 100, "raman_active": true, "kinetic_energy": "N 71%, Si 28%"}, {"frequency_cm-1": 849, "symmetry": "B1 (∥ a)", "relative_intensity": 81, "raman_active": true, "kinetic_energy": "N 74%, Si 26%"}, {"frequency_cm-1": 861, "symmetry": "A1 (∥ c)", "relative_intensity": 0, "raman_active": true, "kinetic_energy": "N 84%"}, {"frequency_cm-1": 874, "symmetry": "A2", "relative_intensity": null, "raman_active": true, "kinetic_energy": "N 84%"}, {"frequency_cm-1": 875, "symmetry": "B2 (∥ b)", "relative_intensity": 2, "raman_active": true, "kinetic_energy": "N 78%, Si 15%"}, {"frequency_cm-1": 907, "symmetry": "B1 (∥ a)", "relative_intensity": 0, "raman_active": true, "kinetic_energy": "N 84%"}, {"frequency_cm-1": 920, "symmetry": "A2", "relative_intensity": null, "raman_active": true, "kinetic_energy": "N 80%"}, {"frequency_cm-1": 947, "symmetry": "B2 (∥ b)", "relative_intensity": 0, "raman_active": true, "kinetic_energy": "N 74%"}, {"frequency_cm-1": 974, "symmetry": "B1 (∥ a)", "relative_intensity": 15, "raman_active": true, "kinetic_energy": "O 50%, Si 38%", "motion": "stretches Si–O"}, {"frequency_cm-1": 978, "symmetry": "B2 (∥ b)", "relative_intensity": 65, "raman_active": true, "kinetic_energy": "O 45%, Si 44%", "motion": "stretches Si–O"}, {"frequency_cm-1": 979, "symmetry": "A2", "relative_intensity": null, "raman_active": true, "kinetic_energy": "O 52%, Si 40%", "motion": "stretches Si–O"}, {"frequency_cm-1": 1051, "symmetry": "A1 (∥ c)", "relative_intensity": 5, "raman_active": true, "kinetic_energy": "O 59%, Si 39%", "motion": "stretches Si–O"}]}, "ground_state": {"method": "r²SCAN", "program": "dft", "energy_above_hull_meV_per_atom": 0, "magnetic_order": "none"}, "notes_on_the_results": {"notes": ["The second strongest line, at 849 cm⁻¹, is 81% as strong as the strongest, so a small error could make them change places.", "The Born charges, as means over directions and each element's atoms, are 1.07 for Li, 3.03 for Si, −1.79 for O and −2.31 for N. A line's dipole needn't follow from the mean Born charges, since their principal values run from −2.26 to −1.52 for O and from −2.87 to −1.39 for N."]}, "run_times": {"this_property": ["r²SCAN DFPT Γ-point phonons, permittivity and Born charges with their ground state (16 atoms, 72 k-points, further k-points of its own for the field's response): 22 s on 16 vCPUs (AMD EPYC)."]}}